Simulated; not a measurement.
{"formula": "Fe8Al2Si", "space_group": "C2/m", "property": "surface energy and work function", "of": {"face": "(1 1 2)", "termination": "Fe8Al2Si, with Fe8Al2Si at 2.05 Å beneath it as cut"}, "method": {"name": "r²SCAN on a slab", "program": "dft", "known_error": "In our r²SCAN tests on four faces of Fe and Ni, work functions were 0.25 to 1.0 eV too low, and Fe's mean surface energy matched measurement; other magnets' are untested."}, "notes": ["The slab was started in the crystal's magnetic order, and no other was tried at the face.", "The surface stress is rough: in our test on one face of a metal, it went from 0.8 to 1.9 N/m with the mesh and the thickness.", "The moments are sizes, for each element's outermost atoms, however deep those lie. Each is within a sphere whose radius is about 0.4 of its atom's shortest bond, so a change in that bond at the face changes the value by that alone.", "The cut breaks 28.0 Fe–Fe (2.40 to 2.90 Å), 18.7 Fe–Al (2.50 to 2.83 Å), 9.3 Fe–Si (2.46 to 2.78 Å) and 1.6 Al–Al (2.94 Å) bonds per nm², for the two new faces together.", "The slab is bare and stoichiometric. A learned potential (PET-OMat) chose its cut and starting positions, from which r²SCAN relaxed it. A reconstruction may have been missed, and no other thickness was tried.", "The remaining notes are on the crystal's structure and ground state.", "r²SCAN puts the magnetic metals Cr, Fe and Co too low in energy beside many of their compounds, so one that has been made can seem unstable, most of all where that element is among its competing phases.", "r²SCAN can give a metal moments that are too large, or that the real one lacks, and can choose the wrong order."], "structure": {"cell": {"a": 11.955, "b": 4.052, "c": 6.144, "beta": 117.67}, "sites": [["Fe", "4i", 0.0858, 0, 0.4488], ["Fe", "4i", 0.1803, 0, 0.8983], ["Fe", "4i", 0.3632, 0, 0.8289], ["Fe", "4i", 0.4638, 0, 0.2704], ["Al", "4i", 0.2807, 0, 0.3632], ["Si", "2a", 0, 0, 0]], "relaxed_in": "r²SCAN", "starting_structure": "a calculated one from the Alexandria database", "slab": {"atoms": 66, "thickness_A": 12.3, "surface_cell": {"a": 6.31, "b": 10.17, "gamma": 89.4}}}, "values": {"surface_energy_J_per_m2": 2.13, "work_function_eV": 4.69, "tensile_surface_stress_averaged_over_directions_N_per_m": 1.9, "outer_atoms_move_out_from_slab_middle_A": {"Fe": {"least": -0.1, "greatest": 0.06}, "Al": 0.11, "Si": 0.0}, "moment_within_spheres_of_topmost_atoms_μB": {"Fe": 2.83}, "their_moment_within_spheres_in_the_crystal_μB": {"Fe": 2.61}}, "ground_state": {"method": "r²SCAN", "program": "dft", "energy_above_hull_meV_per_atom": 41, "magnetic_order": "ferromagnetic"}, "run_times": {"this_property": ["The learned potential PET-OMat, first guess at the structure, which DFT may not use (11 atoms): 8 s on 4 vCPUs (AMD EPYC).", "The learned potential PET-OMat, screening and relaxations of candidate slabs, 4 runs: from 44 s (at most 96 atoms, 1 face) to 3.1 min (at most 96 atoms, 18 faces) on 16 vCPUs (AMD EPYC), summing to 5.4 min.", "r²SCAN relaxation in a fixed cell (66 atoms, 25 k-points, spin-polarised, cell with vacuum, 12 steps): 15 s on one H100 GPU.", "r²SCAN relaxation in a fixed cell, 2 runs (66 atoms, 24 k-points, spin-polarised, cell with vacuum, 5 steps): 3.6 min each on 16 vCPUs.", "r²SCAN single point, 4 runs (spin-polarised): from 3.0 min (11 atoms, 1,728 k-points) to 7.0 min (66 atoms, 56 k-points, cell with vacuum) on 16 vCPUs, summing to 19 min.", "r²SCAN single point, 2 runs (11 atoms, spin-polarised): 3.1 min (1,792 k-points) and 3.2 min (1,728 k-points) on 4 vCPUs (Intel Xeon 6975P-C).", "Together these used 8.9 vCPU-hours and 15 s of an H100.", "These runs were for 3 cuts of its faces together."]}}